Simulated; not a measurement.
{"formula": "Li6BeZrF12", "space_group": "I4_1/amd", "property": "large polarons", "method": {"name": "r²SCAN, by Fröhlich's model and Feynman's solution of it, from the band masses, the Born charges and the vibrations at Γ", "program": "dft", "known_error": "In our tests on six simple semiconductors and halides, the electrons' coupling lay within 20% of the value that follows from measurements in five (listed by Devreese, arXiv:cond-mat/0004497) and was half of it in CuCl (whose measured phonon we took from memory), and holes, edges of d or f bands and compounds of Pb, Bi or Po weren't tested."}, "notes": ["Masses are in electron masses, at the polar phonons' energy from each band edge, and α is the Fröhlich coupling. The model leaves out short-range forces, which can trap a carrier whatever its α.", "Here k is in the reciprocal vectors of the cell that is given.", "The remaining notes are on the crystal's structure and ground state.", "The gap of a halide in r²SCAN is typically 25 to 35% too narrow, by our tests."], "caution": "Some of these results are doubtful; see the notes after them.", "values": {"electron_frohlich_coupling": null, "electron_polaron_binding_meV": null, "electron_polaron_mass_m_e": null, "hole_frohlich_coupling": null, "hole_polaron_binding_meV": null, "hole_polaron_mass_m_e": null, "mean_longitudinal_polar_phonon_meV": null}, "structure": {"origin_choice": 2, "cell": {"a": 6.542, "c": 18.397}, "sites": [["Li", "8e", 0, 0.25, 0.103], ["Li", "16f", 0.2352, 0, 0], ["Be", "4a", 0, 0.75, 0.125], ["Zr", "4b", 0, 0.25, 0.375], ["F", "16h", 0, 0.0197, 0.2901], ["F", "16h", 0, 0.0365, 0.5772], ["F", "16h", 0, 0.0572, 0.9255]], "relaxed_in": "r²SCAN", "starting_structure": "a measured one from the Crystallography Open Database"}, "ground_state": {"method": "r²SCAN", "program": "dft", "energy_above_hull_meV_per_atom": 10, "magnetic_order": "none"}, "notes_on_the_results": {"notes": ["A vibration at Γ is imaginary, at 88i cm⁻¹, so the crystal would distort. That vibration's kinetic energy is 69% Li and 31% F.", "ε∞ is 2.10. What follows is for the undistorted crystal, and leaves out any vibration that stays imaginary with the long wave's own field. By the others, 1/ε∞ − 1/ε₀, as a mean over directions, is 0.460. The longitudinal polar modes that screen most lie between 14 and 104 meV. One mean stands for them only roughly. Of all this, only ε∞ counts as a value.", "Electrons, at a point near k = (0.38, 0.38, 0): their bands are flat in some direction, so they have no mass, and the model doesn't apply.", "Holes, at a point near k = (0.36, 0, 1): the conductivity mass is 6.7, and α uses ⟨√m⟩² = 12, over 2 bands. Summed over the polar modes, α is 28.92, and with a mean phonon of 47 meV the length √(ħ/2mω) is 2.6 Å. The polaron is bound by 4310 meV, and its mass is 61000. The bands' mixing, which is left out, would make the polaron heavier. By direction and band, the masses run from about 6.7 to 32 or more, so one mass stands for them only roughly. The polaron's binding and mass are unsure, since so strongly coupled a carrier may well trap itself and hop, which a large polaron's model doesn't describe. None of these numbers for the holes counts as a value, since the crystal would distort, and since in some directions their band turns back short of the energy at which its mass is fitted, which can make the conductivity mass several times too light."]}, "run_times": {"this_property": ["r²SCAN DFPT Γ-point phonons, permittivity and Born charges with their ground state (40 atoms, 32 k-points): 15 min on 16 vCPUs (Intel Xeon).", "r²SCAN single point with band energies, 2 runs (40 atoms, 32 k-points): 21 s (bands at 92 k-points) and 22 s (bands at 99 k-points) on 16 vCPUs (Intel Xeon).", "r²SCAN single point with band energies, 2 runs (40 atoms, 32 k-points, bands at 1 k-point): 16 to 20 s each on 4 vCPUs (Intel Xeon).", "Together these used 4.2 vCPU-hours."]}}